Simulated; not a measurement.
{"formula": "Ga2O3", "space_group": "R-3c", "property": "a dopant's or impurity's charge states, levels and formation energy", "of": {"defect": "Al on Ga's site"}, "series": ["Guests on Ga's site in Ga2O3 (R-3c)", "Al on Ga's site in different crystals"], "results": {"r²SCAN": {"method": {"name": "r²SCAN supercell at one k-point, searched from several starting structures in PBEsol, corrected for its size, and set against HSE06's band edges, with the energies of the states that are stable or nearly so from a larger supercell of 190 atoms", "program": "VASP 6.6.1 for the supercells and the alignment of the band edges, and our DFT code for the host's permittivities, gap in HSE06 and competing phases, with our own scripts for the search, the relaxations and the size correction", "known_error": "As it's run here, against 16 measured levels of s and p elements on a site (12 in Si or Ge), this method was 0.09 eV off on average, or 7% of the gap (34% at worst), where guessing mid-gap is 31% off. That passed our mark. It gave no value for 2 more. The tests of the method as it's run here weren't blind: the calculation, and our rules for which values count, were refined after results on those cases had been seen, though nothing was fitted to them. Localised holes have come out as much as 0.8 eV too deep, which for Zn in Ga₂O₃ was 108% of the measured depth. Formation energies were checked only for 8 interstitial 3d metals in Si, and were 0.43 eV (16%) from measured ones on average, and mostly too low.", "formation_energies": "They are VASP's, all raised by 0.12 eV, which is our DFT code's difference from it on single points at a charge of 0, each with its own elements. That is because VASP's PAW files here are lighter."}, "values": {"host_band_gap_in_HSE06_eV": 4.64, "stable_charges": [1, 0], "transition_levels": [{"charges": "+1/0", "rests_on": "the carrier's orbital in the distorted cell without it, which avoids self-interaction", "above_valence_band_eV": 0.75, "below_conduction_band_eV": 3.89, "kind": "hole localised at the defect"}], "formation_energy_with_fermi_level_at_valence_band_top_eV": {"+2": -0.6, "+1": -0.64, "0": 0.11}, "formation_energy_with_fermi_level_in_mid_gap_eV": 0.11, "growth_for_these_energies": {"favours_the_defect": "most", "chemical_potentials_from_elements_at_0_K_eV": {"Al": -3.27, "Ga": -0.17}, "in_equilibrium_with": ["solid Al₂O₃ from the Materials Project"]}, "unpaired_electrons": {"+1": 1, "0": 0}, "capture_of_a_carrier": {"charge_before": 1, "captures": "electron", "zero_phonon_line_eV": 3.89, "relaxation_energy_eV": 1.35, "mean_phonon_energy_meV": 56, "huang_rhys_factor": 24.1, "classical_barrier_to_nonradiative_capture_eV": 1.2, "emission_peak_if_radiative_eV": 2.54, "emission_width_at_300_K_eV": 0.72}}, "bader_charges": {"method": "Bader's partition of r²SCAN's density in our DFT code, on VASP's structures and spins, in units of e. They are usually much smaller than formal charges.", "by_the_cell's_charge": {"0": {"guest": 2.6, "atom_that_it_replaces": 2.01, "nearest_neighbours": [{"element": "O", "count": 6, "mean_charge": -1.44, "in_the_perfect_crystal": -1.34}]}}}, "second_code": {"method": "Our DFT code repeated the stable states in r²SCAN as single points on VASP's structures and spins, with its own PAW files and its own energies of the elements. It then searched each for a lower electronic state, with the spin free and the atoms held. The structures, the band edges, any change in a larger supercell and any hydrogen-like estimate are taken from the first calculation, so those aren't checked. For a localised carrier only the closed shell at its structure was repeated, since its energy is taken from that.", "levels_above_valence_band": {"(+1/0)": {"VASP_eV": 0.75, "dft_eV": 0.76, "difference_as_percent_of_the_gap": 0.1}}, "formation_energy_from_the_elements_in_mid_gap": {"VASP_eV": -3.1, "dft_eV": -2.98, "difference_as_percent": 4.0}, "search_by_charge": {"0": "It found no state more than 0.05 eV lower."}}}, "HSE06": {"method": {"name": "HSE06 supercell at one k-point, with the atoms relaxed from where r²SCAN left them after a search in PBEsol, and corrected for its size, with r²SCAN's changes of energy in a larger supercell of 190 atoms", "program": "Our DFT code, after the semilocal runs in VASP 6.6.1, with our own scripts for the search, the relaxations and the size correction", "known_error": "As it's run here, against 18 measured levels of s and p elements on a site (13 in Si or Ge), this method was 0.08 eV off on average, or 9% of the gap (36% at worst), and mostly too high, where guessing mid-gap is 32% off. That passed our mark. The tests of the method as it's run here weren't blind: the calculation, and our rules for which values count, were refined after results on those cases had been seen, though nothing was fitted to them. It usually binds a localised hole less deeply than the study in r²SCAN does."}, "values": {"host_band_gap_eV": 4.64, "stable_charges": [2, 0], "transition_levels": [{"charges": "+2/0", "above_valence_band_eV": 0.47, "below_conduction_band_eV": 4.16}], "further_charges_may_be_stable": true}}, "DD-RSH-CAM": {"method": {"name": "DD-RSH-CAM supercell at one k-point, with the atoms relaxed from where r²SCAN left them after a search in PBEsol, and corrected for its size, with r²SCAN's changes of energy in a larger supercell of 190 atoms", "program": "Our DFT code, after the semilocal runs in VASP 6.6.1, with our own scripts for the search, the relaxations and the size correction", "known_error": "As it's run here, against 16 measured levels of s and p elements on a site (13 in Si or Ge), this method was 0.10 eV off on average, or 10% of the gap (42% at worst), and mostly too high, where guessing mid-gap is 31% off. That passed our mark. It gave no value for 2 more. The tests of the method as it's run here weren't blind: the calculation, and our rules for which values count, were refined after results on those cases had been seen, though nothing was fitted to them. Localised holes have come out over 1 eV too deep, which for Li in MgO is over 150% of the measured depth."}, "values": {"host_band_gap_eV": 5.89, "stable_charges": [2, 1, 0], "transition_levels": [{"charges": "+2/+1", "above_valence_band_eV": 1.37, "below_conduction_band_eV": 4.53}, {"charges": "+1/0", "above_valence_band_eV": 1.44, "below_conduction_band_eV": 4.46}], "capture_of_a_carrier": {"charge_before": 1, "captures": "electron", "zero_phonon_line_eV": 4.46, "relaxation_energy_eV": 1.7, "mean_phonon_energy_meV": 55, "huang_rhys_factor": 30.7, "classical_barrier_to_nonradiative_capture_eV": 1.12, "emission_peak_if_radiative_eV": 2.76, "emission_width_at_300_K_eV": 0.81}, "further_charges_may_be_stable": true}}}, "formation_energy_from_the_elements_in_mid_gap": {"about": "The guest comes from its element at 0 K, and any atom that it replaces returns to its own, so no compound limits their chemical potentials. The Fermi level is in the middle of HSE06's gap, and each method has its own lowest charge there. The elements have r²SCAN's structures and magnetic orders in each method, but for weak moments and moves worth under 0.05 eV, and any change that r²SCAN found in a larger supercell is added in each. Unless it's noted otherwise, the r²SCAN and rev-vdW-DF2 values are VASP's, shifted by our DFT code's difference from it on single points in r²SCAN. The HSE06 value comes from the same code and supercells as its levels, with no dispersion forces. The rev-vdW-DF2 value comes from single points in VASP on r²SCAN's structures and spins, at each charge within 0.5 eV of the lowest in r²SCAN. HSE06's and rev-vdW-DF2's formation energies haven't been checked against measurements.", "r²SCAN": {"program": "VASP, shifted towards our DFT code", "charge": 0, "energy_eV": -2.98}, "HSE06": {"program": "our DFT code", "charge": 0, "energy_eV": -2.94, "by_charge_with_fermi_level_at_valence_band_top_eV": {"+2": -3.89, "0": -2.94}}, "rev-vdW-DF2": {"program": "VASP, shifted towards our DFT code", "charge": 0, "energy_eV": -3.05}, "agreement": {"on_the_sign": "they agree", "spread_eV": 0.11, "spread_as_percent_of_the_mean_size": 4}}, "explaining_quantities": {"about": "These are for the first supercell, and the charges that came out stable, except those whose energy is only an estimate. Each functional relaxes from the last one's structure, and stops once it's predicted to gain under 8 meV more (16 in r²SCAN, after its first step), so distances may be a few hundredths of an Å off its own minimum, or still the last one's. One k-point can split bonds that should be equal, by as much as 6% for a soft centre in a narrow gap, and so a splitting of that size doesn't show a real distortion. A guest's move off its site may be false too. Orbitals are Kohn–Sham ones at the supercell's one k-point, which misses the band edges, and count from that functional's own valence-band top with no correction for the cell's charge, so they aren't transition levels. The nearest atoms needn't all be bonded.", "host_band_edges_on_r²SCAN's_structure_with_the_mean_potentials_aligned": {"r²SCAN": {"valence_band_top_eV": 0.0, "conduction_band_bottom_eV": 3.54}, "HSE06": {"valence_band_top_eV": -0.8, "conduction_band_bottom_eV": 3.83}}, "host_static_permittivity_in_r²SCAN_principal_values": [12.3, 12.3, 18.1], "r²SCAN": {"moments_and_shares": "within VASP's atomic spheres", "nearest_atoms_of_the_replaced_atom_Å": {"O": [1.93, 1.93, 1.93, 2.07, 2.07, 2.07]}, "by_charge": {"+1": {"nearest_atoms_Å": {"O": [1.85, 1.87, 1.88, 1.9, 1.98, 2.01]}, "guest_off_its_site_Å": 0.17, "largest_move_of_a_host_atom_Å": 0.27, "percent_of_the_trapped_carrier_on_the_guest": 0}, "0": {"no_atom_moved_in_this_functional": true, "nearest_atoms_Å": {"O": [1.87, 1.87, 1.87, 1.99, 1.99, 2.0]}, "guest_off_its_site_Å": 0.04, "largest_move_of_a_host_atom_Å": 0.08, "the_cell's_moment_μB": 0, "highest_filled_orbital": {"eV": -0.09, "percent_on_the_guest": 0}, "lowest_empty_orbital": {"eV": 4.71, "percent_on_the_guest": 0}}}}, "HSE06": {"moments_and_shares": "Hirshfeld's and Voronoi's, in our DFT code", "nearest_atoms_of_the_replaced_atom_Å": {"O": [1.93, 1.93, 1.93, 2.07, 2.07, 2.07]}, "by_charge": {"+2": {"nearest_atoms_Å": {"O": [1.82, 1.87, 1.87, 2.04, 2.08]}, "guest_off_its_site_Å": 0.28, "largest_move_of_a_host_atom_Å": 0.87, "the_cell's_moment_μB": 0, "highest_filled_orbital": {"eV": -0.12, "percent_on_the_guest": 0}, "lowest_empty_orbital": {"eV": 5.16, "percent_on_the_guest": 1}}, "0": {"nearest_atoms_Å": {"O": [1.88, 1.88, 1.89, 2.0, 2.0, 2.0]}, "guest_off_its_site_Å": 0.05, "largest_move_of_a_host_atom_Å": 0.07, "the_cell's_moment_μB": 0, "highest_filled_orbital": {"eV": -0.1, "percent_on_the_guest": 0}, "lowest_empty_orbital": {"eV": 5.83, "percent_on_the_guest": 0}}}}, "DD-RSH-CAM": {"moments_and_shares": "Hirshfeld's and Voronoi's, in our DFT code", "nearest_atoms_of_the_replaced_atom_Å": {"O": [1.93, 1.93, 1.93, 2.07, 2.07, 2.07]}, "by_charge": {"+2": {"nearest_atoms_Å": {"O": [1.81, 1.86, 1.86, 2.04, 2.09]}, "guest_off_its_site_Å": 0.28, "largest_move_of_a_host_atom_Å": 0.88, "the_cell's_moment_μB": 0, "highest_filled_orbital": {"eV": -0.13, "percent_on_the_guest": 0}, "lowest_empty_orbital": {"eV": 6.68, "percent_on_the_guest": 1}}, "+1": {"nearest_atoms_Å": {"O": [1.86, 1.87, 1.87, 1.92, 1.96, 2.02]}, "guest_off_its_site_Å": 0.2, "largest_move_of_a_host_atom_Å": 0.28, "the_cell's_moment_μB": 1, "moment_on_the_guest_μB": 0.01, "highest_filled_orbital": {"eV": -0.13, "percent_on_the_guest": 0}, "lowest_empty_orbital": {"eV": 3.9, "percent_on_the_guest": 1}}, "0": {"nearest_atoms_Å": {"O": [1.88, 1.89, 1.89, 2.0, 2.0, 2.0]}, "guest_off_its_site_Å": 0.04, "largest_move_of_a_host_atom_Å": 0.06, "the_cell's_moment_μB": 0, "highest_filled_orbital": {"eV": -0.11, "percent_on_the_guest": 0}, "lowest_empty_orbital": {"eV": 7.15, "percent_on_the_guest": 0}}}}}, "structure": {"host": {"relaxed_in": "r²SCAN", "relaxed_by": "our DFT code", "cell": {"a": 4.986, "c": 13.444}, "sites": [["Ga", "12c", 0, 0, 0.1446], ["O", "18e", 0.3036, 0, 0.25]], "starting_structure": "a measured one from the Crystallography Open Database"}, "defect_in_r²SCAN": {"supercell_vectors_Å": [[-4.986, -8.635, 0.0], [-9.971, 0.0, 0.0], [-4.986, -2.878, -8.962]], "the_16_nearest_atoms_from_the_guest_by_charge_Å": {"+1": [["O", 0.79, -1.41, -0.91], ["O", -1.62, 0.2, -0.9], ["O", 0.84, 1.49, -0.79], ["O", -0.68, -1.21, 1.29], ["O", -0.64, 1.4, 1.24], ["O", 1.56, 0.06, 1.28], ["Ga", 0.1, 0.08, 2.76], ["Ga", 0.07, -2.8, 0.48], ["Ga", -2.42, 1.53, 0.46], ["Ga", 2.6, 1.5, 0.52], ["Ga", -2.41, -1.34, -1.75], ["O", -1.44, -2.8, -0.94], ["Ga", 2.53, -1.33, -1.73], ["O", 3.28, 0.27, -0.93], ["O", -1.68, 2.85, -0.95], ["Ga", -2.42, -1.35, 2.12]], "0": [["O", 0.94, 1.38, -0.85], ["O", 0.72, -1.5, -0.85], ["O", -1.66, 0.13, -0.85], ["O", 1.48, -0.02, 1.34], ["O", -0.72, 1.29, 1.34], ["O", -0.76, -1.27, 1.34], ["Ga", 0.0, 0.0, 2.8], ["Ga", 2.48, 1.43, 0.54], ["Ga", -0.01, -2.86, 0.55], ["Ga", -2.48, 1.43, 0.54], ["Ga", 2.47, -1.44, -1.68], ["Ga", -2.48, -1.42, -1.68], ["Ga", 0.01, 2.86, -1.68], ["O", 3.25, 0.13, -0.87], ["O", -1.74, 2.75, -0.87], ["O", -1.52, -2.88, -0.87]]}}}, "notes": {"on all the methods": ["Charges from +2 to −2 were calculated, in a supercell of 80 atoms whose images lie 10.0 Å apart. There, at one mean-value k-point, away from Γ, VASP relaxed 41 defect structures with PBEsol, and then, with r²SCAN, the best at each charge that the defect held. A relaxation stops, often at its first step in the second functional, once it is predicted to gain under 4 meV more in the first or 8 meV in the second (16 after its first step), and that gain is counted. One that runs out of steps may have up to 50 meV left. The size correction (after Kumagai and Oba) uses a static permittivity of 12.3 to 18.1 by axis. Of the structures in PBEsol, 16 began from random distortions, at charges of +2 and 0, and nine of these came to no usable end. Where PBEsol left other forms near the best there, the lowest few were relaxed in r²SCAN too. That stage found no clearly lower state that is counted.", "An electron that might trap itself beside it wasn't sought.", "Only the nearest neighbours are listed, so longer bonds may be left out.", "Every value leaves out spin–orbit coupling, which in r²SCAN hardly changes the host's gap.", "The host was relaxed with its symmetry kept. On a coarser k-mesh that both codes took, VASP's gap with the supercell's PAW files differs from our DFT code's in HSE06 by −0.019 eV (−0.4%), and in DD-RSH-CAM by −0.041 eV (−0.7%). The conduction-band bottom is set by our DFT code's gap, so depths below it from VASP's cells would change by as much against VASP's own.", "DD-RSH-CAM's share of exact exchange comes from the electronic permittivity in r²SCAN, and wasn't made self-consistent. Fitted to the screening in the random-phase approximation on r²SCAN's bands, its inverse range is 1.53 Å⁻¹.", "The search can still miss a lower structure. In 91 settled defects of a random sample, twelve further random starting structures at each charge that they held lowered the least energy at some Fermi level by over 0.1 eV in 11, in r²SCAN's first supercell. The median of those falls was 0.4 eV (17% of the gap), and the largest 1.9 eV. Counting unstable charges too, 27 of 424 states fell by over 0.1 eV. This record's values include no such further random structures.", "To scale any error here, 0.1 eV is 2.2% of this crystal's gap in HSE06. The tests and other runs of ours that the methods' notes cite mostly used earlier builds of the programs."], "on r²SCAN": ["Aligned by the mean electrostatic potential, HSE06's valence-band top lies 0.80 eV below r²SCAN's, and its conduction-band bottom 0.29 eV above r²SCAN's, whose gap is 3.54 eV with the supercell's settings. Unless it is said below, a deep level stays put while those edges move, so its depth changes by that edge's shift.", "With r²SCAN, VASP also relaxed the states that are stable or nearly so in a larger supercell, of 190 atoms whose images lie 13.3 Å apart, and corrected them likewise. That changed their energies by +0.03 eV at +2, 0.00 eV at +1 with the hole trapped and −0.01 eV at 0. The results include those changes, while the structures and the relaxation that follows a capture are the first cell's. Any other charge takes the change of the nearest one that was repeated without a trapped carrier. Counting from the valence-band top, the first cell alone gave (+1/0) at 0.75 eV.", "At the level (+1/0) the hole is localised on a single O (one with 1 Al and 3 Ga neighbours). Its energy is taken from the orbital that it empties, in the distorted cell with that orbital filled, since r²SCAN would spread it out, and moves with the valence-band top from r²SCAN to HSE06.", "At a charge of 0, it has 6 O at 1.87 to 2.00 Å, where Ga had 6 O at 1.93 to 2.07 Å. At a charge of +1 the defect has the localised hole. 69% of its orbital is on one O, with 12% on another O nearby. The first O's bond to Al, of 1.87 Å, lengthens by 0.01 Å, and its 3 bonds to Ga, of 1.94 to 2.10 Å, lengthen by between 0.06 and 0.39 Å. The O moves 0.24 Å relative to those neighbours.", "At a charge of +2 it or the atoms near it can rearrange, but the best such structure that was found misses being stable by 0.04 eV where it comes nearest: it has 6 O at 1.78 to 2.05 Å, where Ga had 6 O at 1.93 to 2.07 Å, and lies 0.3 Å off the site, and one O atom has moved 0.8 Å off its site, and two O have formed a bond of 1.53 Å.", "At a charge of +1 the defect can capture an electron from the conduction-band bottom, which frees 3.89 eV. The atoms then move, by 2.4 amu^½ Å in mass-weighted distance, and give 1.35 eV to phonons, so the emission peaks at 2.54 eV. Of that relaxation, 0.37 eV is the correction for the cell's size, mostly for the ions' polarisation beyond it. The motion and its forces are only those within the cell. By the forces that set off that motion, the phonons' mean energy is 56 meV, and so the Huang–Rhys factor is 24. That makes the band 0.64 eV wide at half its height in the cold, and 0.72 eV at 300 K. The two states' parabolas cross 1.2 eV up, which is the classical barrier to capture without light. Any error in HSE06's gap passes into these energies. Stiff modes rule the phonons' mean energy, so the Huang–Rhys factor is a lower bound. In our tests of an earlier version of this method in GaN, emission peaks were 0.15 to 0.9 eV too low, or 4 to 26% of its gap.", "By this method a hole also traps itself in the perfect crystal, by 0.56 eV, so no more than the rest of its depth binds it to the defect.", "O₂ is taken as no richer than at 1000 K and 1 bar, and all else is at 0 K. With the Fermi level less than 0.64 eV above the valence-band top its energy is below zero, so it would form until it had pushed the Fermi level back.", "HSE06 often makes so wide a gap too narrow, by a few tenths of an eV or, in the widest, by over 2 eV, so levels may lie further from one edge or both than is given, and one just inside the true gap may be missed. The edges' error also passes into the formation energies of charged states, and of those with a shallow or localised carrier.", "The chemical potentials rest on energies at 0 K in r²SCAN, by our DFT code, of the elements, the host and any competing phases, each relaxed within its symmetry and searched for lower magnetic states in small cells. Those phases were picked from lists of known and predicted crystals by earlier calculations and learned potentials' estimates, so one may have been missed. Unmeasured cells that seem to be only the host with a little of the guest weren't counted.", "The formation energy depends only on the difference between the two chemical potentials, and other pairs may give the same."], "on HSE06": ["Our DFT code then relaxed the perfect cell and three of the defect's structures in HSE06, on the same lattice. The perfect cell's atoms hardly moved. The valence-band top and the gap of 4.64 eV are HSE06's by our DFT code for the crystal's own cell, whose atoms were relaxed likewise, but on a k-mesh and with its symmetry kept. That hardly changed the gap.", "At each structure's end our DFT code searched for a lower electronic state, with the net spin free. The atoms were held in that search, so it can miss a state that is lower only once they have moved. For the states that count it found none more than 0.03 eV lower.", "With r²SCAN, VASP also relaxed the states that are stable or nearly so in a larger supercell, of 190 atoms whose images lie 13.3 Å apart, and corrected them likewise. That changed their energies by +0.03 eV at +2, 0.00 eV at +1 and −0.01 eV at 0. HSE06 wasn't run in that cell, and its energies at those charges are given the same changes. Any other charge takes the change of the nearest one that was repeated without a trapped carrier. Where its own hole is spread and not trapped, that state takes the change of the one without it.", "As the Fermi level rises through the gap, the defect's charge goes from +2 to 0. (+2/0) lies 0.47 eV above the valence-band top and 4.16 eV below the conduction-band bottom. It takes more than one electron at once (negative U), and there the charge +1 lies 0.13 eV higher. No negative state was found to be stable in the gap.", "Counting from the valence-band top, the study from r²SCAN's energies, in the same gap, has (+1/0) at 0.75 eV. That study's energy at a charge of +1 isn't plain r²SCAN's, whose self-interaction tends to spread a carrier. The trapped hole's energy is taken from its orbital, as calculated in the same structure without that carrier.", "At a charge of 0, it has 6 O at 1.88 to 2.00 Å, where Ga had 6 O at 1.93 to 2.07 Å.", "The defect's own relaxation in HSE06 gained 0.04 eV at +2, 0.02 eV at +1 and 0.01 eV at 0. With self-interaction taken out, the study in r²SCAN traps a hole 0.75 eV from the valence-band top, at a charge of +1. Methods can differ by half an eV or more on such a carrier, even on one structure.", "The following capture's numbers are only for information, and aren't settled, since one of its two states isn't counted as stable. At a charge of +2 the defect can capture an electron from the conduction-band bottom, which frees 4.04 eV. The atoms then move, by 4.5 amu^½ Å in mass-weighted distance, and give 4.36 eV to phonons, which is more than that, so it gives off no light. Of that relaxation, 0.34 eV is the correction for the cell's size, mostly for the ions' polarisation beyond it. The motion and its forces are only those within the cell. By the forces that set off that motion, the phonons' mean energy is 58 meV, and so the Huang–Rhys factor is 75. The two states' parabolas cross 0.01 eV up, which is the classical barrier to capture without light. Any error in HSE06's gap passes into these energies. This capture is at the level (+2/+1), 0.60 eV above the valence-band top and 4.04 eV below the conduction-band bottom. That isn't among the levels above, since the state at a charge of +1 misses being stable by 0.13 eV where it comes nearest. In that state, with one unpaired electron and 71% of the atoms' spin on one O, it has 6 O at 1.85 to 2.02 Å, where Ga had 6 O at 1.93 to 2.07 Å.", "In the study in r²SCAN, the last hole at a charge of +2 is bound hardly more deeply, if at all, than one that traps itself in the perfect crystal, which gains 0.56 eV with its self-interaction avoided. So it may belong or pass to the host, and that charge may not be stable. HSE06 often makes so wide a gap too narrow, by a few tenths of an eV or, in the widest, by over 2 eV, so levels may lie further from one edge or both than is given, and one just inside the true gap may be missed.", "The search didn't go past a charge of +2, at which two O are bonded to each other. Such a state can often take a further hole, so a higher charge may be stable.", "At a charge of +2, some of the holes are in a bond between the host's own O atoms. In HSE06 the lowest such bond that we found in the perfect crystal, calculated likewise, has its own level (+2/0) 0.39 eV above the valence-band top. To move two of the defect's holes into one far away would cost 0.18 eV at +2.", "This Al has no valence electron left to give once the defect's charge is 0, so at +2 the further holes are on the host's atoms."], "on DD-RSH-CAM": ["Our DFT code then relaxed the perfect cell and three of the defect's structures in DD-RSH-CAM, on the same lattice. The perfect cell's atoms moved by up to 0.01 Å, which gained 0.00 eV, and the defect's structures were given the same moves beforehand. The valence-band top and the gap of 5.89 eV are DD-RSH-CAM's by our DFT code for the crystal's own cell, whose atoms were relaxed likewise, but on a k-mesh and with its symmetry kept. That hardly changed the gap. DD-RSH-CAM's share of exact exchange falls from 100% at short range to 25% at long range, which is the inverse of the crystal's electronic permittivity, and is half way between at 0.3 Å.", "At each structure's end our DFT code searched for a lower electronic state, with the net spin free. The atoms were held in that search, so it can miss a state that is lower only once they have moved. For the states that count it found none more than 0.03 eV lower.", "With r²SCAN, VASP also relaxed the states that are stable or nearly so in a larger supercell, of 190 atoms whose images lie 13.3 Å apart, and corrected them likewise. That changed their energies by +0.03 eV at +2, 0.00 eV at +1 and −0.01 eV at 0. DD-RSH-CAM wasn't run in that cell, and its energies at those charges are given the same changes. Any other charge takes the change of the nearest one that was repeated without a trapped carrier. Where its own hole is spread and not trapped, that state takes the change of the one without it.", "As the Fermi level rises through the gap, the defect's charge goes from +2 to +1, then 0. (+2/+1) lies 1.37 eV above the valence-band top and 4.53 eV below the conduction-band bottom. (+1/0) lies 1.44 eV above the valence-band top and 4.46 eV below the conduction-band bottom. No negative state was found to be stable in the gap.", "Counting from the valence-band top, the study from r²SCAN's energies, in HSE06's gap of 4.6 eV, has (+1/0) at 0.75 eV. That puts (+1/0) 3.89 eV below HSE06's conduction-band bottom. That study's energy at a charge of +1 isn't plain r²SCAN's, whose self-interaction tends to spread a carrier. The trapped hole's energy is taken from its orbital, as calculated in the same structure without that carrier.", "At a charge of 0, it has 6 O at 1.88 to 2.00 Å, where Ga had 6 O at 1.93 to 2.07 Å. At a charge of +1, with one unpaired electron and 83% of the atoms' spin on one O, it has 6 O at 1.86 to 2.02 Å, where Ga had 6 O at 1.93 to 2.07 Å.", "The defect's own relaxation in DD-RSH-CAM gained 0.08 eV at +2, 0.06 eV at +1 and 0.01 eV at 0. With self-interaction taken out, the study in r²SCAN traps a hole 0.75 eV from the valence-band top, at a charge of +1. Methods can differ by half an eV or more on such a carrier, even on one structure.", "At a charge of +1 the defect can capture an electron from the conduction-band bottom, which frees 4.46 eV. The atoms then move, by 2.9 amu^½ Å in mass-weighted distance, and give 1.70 eV to phonons, so the emission peaks at 2.76 eV. Of that relaxation, 0.39 eV is the correction for the cell's size, mostly for the ions' polarisation beyond it. The motion and its forces are only those within the cell. By the forces that set off that motion, the phonons' mean energy is 55 meV, and so the Huang–Rhys factor is 31. That makes the band 0.72 eV wide at half its height in the cold, and 0.81 eV at 300 K. The two states' parabolas cross 1.1 eV up, which is the classical barrier to capture without light. Any error in DD-RSH-CAM's gap passes into these energies. Stiff modes rule the phonons' mean energy, so the Huang–Rhys factor is a lower bound. This hybrid's light, as it's calculated here, wasn't checked against measurement.", "The charge +1 is stable by only 0.03 eV, which is within this method's error, so it may not be stable at all. In the study in r²SCAN, the last hole at a charge of +2 is bound hardly more deeply, if at all, than one that traps itself in the perfect crystal, which gains 0.56 eV with its self-interaction avoided. So it may belong or pass to the host, and that charge may not be stable. In our tests on oxides of Zn, Cd or main-group metals, DD-RSH-CAM's gap was usually wider than the measured one, in nine of them by 0.7 eV on average. So this gap may be too wide, and levels may lie nearer one edge or both than is given.", "The search didn't go past a charge of +2, at which two O are bonded to each other. Such a state can often take a further hole, so a higher charge may be stable.", "The search can miss holes that are trapped on separate anions, and the hybrid was given a further start for them only where its notes say so, on one choice of atoms. So a state with several holes may lie lower than any here, by some tenths of an eV or more, which would move or add levels on the valence band's side.", "At a charge of +2, some of the holes are in a bond between the host's own O atoms. In DD-RSH-CAM the lowest such bond that we found in the perfect crystal, calculated likewise, has its own level (+2/0) 1.29 eV above the valence-band top. To move two of the defect's holes into one far away would cost 0.22 eV at +2.", "This Al has no valence electron left to give once the defect's charge is 0, so at +2 the further holes are on the host's atoms."]}, "run_times": ["HSE06 single point, with a search for lower states, in our DFT code (80 atoms): 212 s on 8 vCPUs (AMD EPYC).", "HSE06 relaxation, with a search for lower states, in our DFT code, 2 runs (80 atoms): 111 to 548 s each on 8 vCPUs (AMD EPYC).", "HSE06 band edges of the host in our DFT code (10 atoms): 11 s on 16 vCPUs (AMD EPYC).", "HSE06 relaxation of the host's own cell in our DFT code (10 atoms): 19 s on 8 vCPUs (AMD EPYC).", "HSE06 relaxation, with a search for lower states, in our DFT code, 3 runs (80 atoms): 13 to 18 s each on one H200.", "DD-RSH-CAM single point, with a search for lower states, in our DFT code (80 atoms): 341 s on 8 vCPUs (AMD EPYC).", "DD-RSH-CAM relaxation, with a search for lower states, in our DFT code (80 atoms): 235 s on 8 vCPUs (AMD EPYC).", "DD-RSH-CAM band edges of the host in our DFT code (10 atoms): 16 s on 16 vCPUs (AMD EPYC).", "DD-RSH-CAM relaxation of the host's own cell in our DFT code (10 atoms): 51 s on 8 vCPUs (AMD EPYC).", "DD-RSH-CAM band edges of the host in our DFT code (10 atoms): 34 s on 8 vCPUs (AMD EPYC).", "DD-RSH-CAM relaxation, with a search for lower states, in our DFT code, 3 runs (80 atoms): 21 to 33 s each on one H200.", "HSE06 single point, with a search for lower states, in our DFT code (80 atoms): 13 s on one H200.", "DD-RSH-CAM single point, with a search for lower states, in our DFT code (80 atoms): 14 s on one H200.", "HSE06 single point of a reference in our DFT code, 2 runs (1 to 4 atoms): 11 to 37 s each on 8 vCPUs (AMD EPYC).", "r²SCAN single point, with a search for lower states, in our DFT code, 3 runs (80 atoms): 32 to 50 s each on 8 vCPUs (AMD EPYC, Intel Xeon).", "r²SCAN single point of a reference in our DFT code, 2 runs (1 to 4 atoms): 3 to 4 s each on 8 vCPUs (AMD EPYC)."]}